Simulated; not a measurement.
{"formula": "YAsO4", "space_group": "I4_1/amd", "property": "relaxed structure and ground state", "method": {"name": "PBEsol", "program": "VASP 6.6.1", "in_general": "The crystal is relaxed with density functional theory in VASP, a plane-wave PAW code, using PBEsol, a GGA functional, with spin. DFT starts from a learned potential's guess (PET-MAD or PET-OMat) where that lies near the starting structure, and from the starting structure too where the guess goes far. A few collinear magnetic orders are tried wherever a moment survives, and the relaxation keeps the starting symmetry unless such an order lowers it. All this is at 0 K, for perfectly ordered crystals, without zero-point energy, spin–orbit coupling, a Hubbard U or long-range dispersion forces. VASP gives the energies, forces and stresses, and our own optimiser moves the atoms and the cell, with the stress corrected for the finite cutoff."}, "structure": {"origin_choice": 2, "cell": {"a": 7.051, "c": 6.273}, "sites": [["Y", "4a", 0, 0.75, 0.125], ["As", "4b", 0, 0.25, 0.375], ["O", "16h", 0, 0.0682, 0.1986]], "relaxed_in": "PBEsol", "starting_structure": "a calculated one from the Materials Project", "before_relaxation": {"space_group": "I4_1/amd", "origin_choice": 2, "cell": {"a": 7.068, "c": 6.311}, "sites": [["Y", "4a", 0, 0.75, 0.125], ["As", "4b", 0, 0.25, 0.375], ["O", "16h", 0, 0.0682, 0.2]]}}, "values": {"volume_Å3_per_atom": 12.99, "density_g_per_cm3": 4.85, "formation_energy_eV_per_atom": -2.476, "band_gap_eV": 4.05, "least_direct_gap_eV": 4.05, "magnetic_order": "none"}, "notes_on_the_results": {"notes": ["Relaxed YAsO₄: space group I4_1/amd, 12 atoms in the primitive cell, 12.99 Å³ per atom, 4.85 g/cm³", "Neighbours: Y has 8 O (4 at 2.29 and 4 at 2.40 Å). As has 4 O at 1.69 Å [AsO₄ tetrahedron, angles 98 to 115°]. O has 1 As at 1.69 Å and 2 Y at 2.29 and 2.40 Å. The shortest Y–Y distance is 3.86 Å.", "Formation energy: −2.476 eV per atom, from hcp Y (space group P6_3/mmc), grey As (space group R-3m) and O₂ molecules.", "Magnetism: no moments survive from a start with parallel spins.", "Band gap (PBEsol): 4.05 eV, direct, at Γ. The valence bands are as high at a point near k = (0, 0, 0.2), to within 0.01 eV. Here k is in the reciprocal axes of the conventional cell."]}, "run_times": {"this_calculation": ["VASP, PBEsol single point, 2 runs (12 atoms): 35 s (3×3×3 k-mesh, spin-polarised, light settings) and 1.8 min (5×5×5 k-mesh) on 16 vCPUs (AMD EPYC).", "The learned potential PET-OMat, finite-difference Hessian to precondition DFT's relaxation (12 atoms): 10 s on 4 vCPUs (AMD EPYC).", "VASP, PBEsol relaxation (12 atoms, 3×3×3 k-mesh, 4 steps): 67 s on 16 vCPUs (AMD EPYC).", "VASP, PBEsol single point with band energies (12 atoms, 4×4×4 k-mesh, bands at 79 k-points): 4.0 min on 16 vCPUs (AMD EPYC).", "Together these used 2.0 vCPU-hours."]}}